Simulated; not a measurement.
{"formula": "NiIn4", "space_group": "Im-3m", "property": "relaxed structure and formation energy", "method": {"name": "r²SCAN", "program": "dft", "known_error": "On alloys and other crystals with few anions or none in our tests, it missed measured formation enthalpies by 0.05 eV per atom and volumes by 1.5% on average. Its competing phases and elements may have used any of our builds. Put on one zero, their energies agreed within 0.13 meV per atom in nine of ten, but about one magnetic run in fifty ended in another state."}, "notes": ["A learned potential took the relaxation's first steps, and DFT finished it. No distortion of lower symmetry was looked for, except any that an order of spins or orbitals brings, so the crystal may be unstable against one.", "The hull is built from a list of measured and predicted phases of these elements, in the same method. Most of those were relaxed by a learned potential and then loosely by DFT, which in a few left the potential's cell as it was.", "In our tests the cohesive energies of 22 transition metals missed by 0.4 eV per atom on average, and a compound carries its elements' errors in proportion.", "The formation energy is relative to ferromagnetic fcc Ni and tetragonal In.", "Our list of phases has no other structure of this formula, so none was compared."], "structure": {"cell": {"a": 6.112}, "sites": [["Ni", "2a", 0, 0, 0], ["In", "8c", 0.25, 0.25, 0.25]], "relaxed_in": "r²SCAN", "before_relaxation": {"source": "a calculated one from the Alexandria database", "space_group": "Im-3m", "cell": {"a": 6.213}, "sites": [["Ni", "2a", 0, 0, 0], ["In", "8c", 0.25, 0.25, 0.25]]}}, "values": {"formation_energy_eV_per_atom": -0.073, "energy_above_hull_meV_per_atom": 55, "cohesive_energy_eV_per_atom": 2.92, "band_gap_eV": 0.0, "states_at_fermi_level_per_eV_per_atom": null, "unenhanced_sommerfeld_coefficient_mJ_per_K2_per_mol_of_atoms": null, "density_g_per_cm3": 7.53, "volume_Å3_per_atom": 22.83, "magnetic_order": "none", "dimensions_of_bonding": 3, "is_polar": false, "nearest_neighbours_Å": {"Ni–In": 2.65}, "neighbours": {"Ni": "8 In at 2.65 Å [cube]", "In": "2 Ni at 2.65 Å (180° apart) and 6 In at 3.06 Å"}, "lowest_mixture_of_other_formulas": [{"formula": "Ni3In7", "space_group": "Im-3m", "share_of_atoms": 0.667, "formation_energy_eV_per_atom": -0.183, "structure_is_from": "the Materials Project"}, {"formula": "In", "space_group": "Cmce", "share_of_atoms": 0.333, "formation_energy_eV_per_atom": -0.019, "lies_below_the_elements_reference": true, "structure_is_by_analogy": true}], "energy_above_that_mixture_meV_per_atom": 55}, "notes_on_the_results": {"notes": ["No lower state came from starting with parallel or opposed spins.", "No value is given for the states at the Fermi level or the Sommerfeld coefficient, since the k-mesh may be too coarse for them."]}, "run_times": {"relaxation_and_ground_state": ["The learned potential PET-OMat, first guess at the structure, which DFT may not use (5 atoms): 11 s on 4 vCPUs (AMD EPYC).", "r²SCAN single point, 9 runs: from 4 s (5 atoms, 256 k-points, light settings) to 11 s (10 atoms, 128 k-points, spin-polarised, light settings) on 4 vCPUs, summing to 61 s.", "r²SCAN relaxation (5 atoms, 7×7×7 k-mesh, 4 steps): 7 s on 4 vCPUs (Intel Xeon).", "r²SCAN single point with band energies (5 atoms, 8×8×8 k-mesh, bands at 96 k-points): 6 s on 4 vCPUs (AMD EPYC).", "Together these used 5.7 vCPU-minutes."]}}